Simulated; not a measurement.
{"formula": "Cr2(CN2)3", "space_group": "R-3c", "property": "lattice thermal conductivity", "of": {"temperature_K": 300}, "method": {"name": "the phonons' Boltzmann equation with three-phonon, four-phonon and isotope scattering but none by spins, and wave-like tunnelling between branches, on forces from r²SCAN", "program": "The DFT code, and phono3py 4.13, with our own scripts for the force constants, the four-phonon rates and the isotopes' scattering", "known_error": "In our test of r²SCAN near 300 K on 44 crystals that are bonded in three dimensions, it lay typically 13% above single crystals' measured values and 50% above polycrystals', and one in ten was off by a factor of 2. None of those was a metal or a magnet, or held hydrogen. Our first tests had four-phonon rates from the quartic constants alone. With this record's method, on r²SCAN's or r²SCAN+rVV10's forces from the DFT code, 68 crystals' conductivities near 300 K lay a median of 12% above their measured values, and missed them by a factor of 1.3 on average. Most of those have no molecular ion."}, "notes": ["The crystal is taken as perfectly ordered, and any mixing of its elements on one kind of site, as in a solid solution, would usually lower the conductivity, and greatly if their masses differ widely.", "The conductivity is a mean over directions, for the perfect lattice as it is at 0 K, whether or not that survives to this temperature.", "The force constants were fitted to the forces in 64 randomly displaced supercells, with Born charges found by perturbation theory with PBEsol+U, on the crystal as relaxed in that, with a U of 2.8 eV on Cr.", "The forces are those of the ferromagnetic state that was calculated, at 0 K. Heat that the spins carry is left out, and so is their scattering of phonons. That scattering would lower the lattice's part, above all where the spins are disordered. In our test at 300 K, MnF₂, MnO and MnTe, and NiO and Fe₂O₃ with a U, came out at 0.7 to 1.4 times their measured conductivities, but Cr₂O₃ at 3.4 times.", "The strongest bonds set the cubic forces' share, which says little of a loosely held atom.", "The carriers' medians are weighted by the heat that each mode carries, and that of the free path needn't be the product of the other two. These medians follow whichever modes still carry the heat, so more scattering can raise them.", "Branches are counted from the lowest at each wavevector.", "The phonons' mesh has 441 wavevectors, and a listed mode's share of the heat is that of all its equivalent wavevectors together. The modes nearest Γ also stand for the longer waves that the mesh misses, so their shares, and those of the lowest frequencies, depend on the mesh.", "Tunnelling between branches is in the conductivity, and is left out of the shares of the heat and of the medians.", "The grains' walls are taken to scatter every phonon. The values by axis within one grain have the bulk crystal's tunnelling.", "The heat capacity and the diffusivity too are the vibrations' alone.", "Wavevectors q are in the reciprocal axes of the conventional cell.", "The remaining notes are on the crystal's structure and ground state.", "r²SCAN can choose the wrong magnetic order, or give one to a crystal that really has none."], "caution": "The crystal's structure or ground state is in some doubt; see the notes after the results.", "structure": {"cell": {"a": 5.497, "c": 27.957}, "sites": [["Cr", "12c", 0, 0, 0.1652], ["C", "18e", 0.3165, 0, 0.25], ["N", "36f", 0.0018, 0.3811, 0.5405]], "relaxed_in": "r²SCAN", "starting_structure": "a calculated one from the Materials Project"}, "values": {"conductivity_W_per_m_K": 26, "conductivity_by_axis_W_per_m_K": {"a": 25, "b": 25, "c": 28}, "isotopically_pure_conductivity_W_per_m_K": 26, "conductivity_in_100_nm_grains_W_per_m_K": 14, "conductivity_by_axis_within_one_100_nm_grain_W_per_m_K": {"a": 14, "b": 14, "c": 13}, "frequency_below_which_heat_is_carried_in_100_nm_grains_cm-1": {"50%": 120, "90%": 253}, "percent_of_heat_by_the_lowest_three_branches_in_100_nm_grains": 49, "lattice_thermal_diffusivity_mm2_per_s": 11, "isochoric_heat_capacity_MJ_per_m3_K": 2.3, "heat_carriers": {"median_free_path_nm": 75, "median_speed_km_per_s": 3.7, "median_lifetime_ps": 17, "percent_of_heat_capacity_that_carries_half_the_heat": 1.7}, "frequency_below_which_heat_is_carried_cm-1": {"50%": 95, "90%": 206}, "percent_of_heat_by_frequency_cm-1": {"0 to 50": 20, "50 to 100": 34, "100 to 150": 27, "150 to 200": 9, "200 to 250": 5, "250 to 300": 3, "over 300": 3}, "percent_of_heat_by_branch": {"1": 18, "2": 24, "3": 21, "4": 10, "5": 12, "6": 2, "7 to 66": 12}, "modes_that_carry_the_most_heat": [{"branch": 2, "at": "q = (0, 1/7, 1/3)", "equivalent_wavevectors": 6, "frequency_cm-1": 49, "speed_km_per_s": 5.8, "lifetime_ps": 65, "percent_of_heat": 3.6}, {"branch": 3, "at": "q = (1/7, 0, 0)", "equivalent_wavevectors": 6, "frequency_cm-1": 65, "speed_km_per_s": 6.4, "lifetime_ps": 42, "percent_of_heat": 3.3}, {"branch": 2, "at": "q = (1/7, 0, 1/3)", "equivalent_wavevectors": 6, "frequency_cm-1": 49, "speed_km_per_s": 5.7, "lifetime_ps": 58, "percent_of_heat": 3.1}, {"branch": 3, "at": "q = (0, 0, 1/3)", "equivalent_wavevectors": 2, "frequency_cm-1": 48, "speed_km_per_s": 12, "lifetime_ps": 100, "percent_of_heat": 2.9}, {"branch": 3, "at": "q = (0, 1/7, 1/3)", "equivalent_wavevectors": 6, "frequency_cm-1": 73, "speed_km_per_s": 7.0, "lifetime_ps": 33, "percent_of_heat": 2.7}, {"branch": 3, "at": "q = (1/7, 0, 1/3)", "equivalent_wavevectors": 6, "frequency_cm-1": 72, "speed_km_per_s": 6.8, "lifetime_ps": 32, "percent_of_heat": 2.5}, {"branch": 1, "at": "q = (1/7, 0, 0)", "equivalent_wavevectors": 6, "frequency_cm-1": 33, "speed_km_per_s": 3.4, "lifetime_ps": 82, "percent_of_heat": 1.9}, {"branch": 2, "at": "q = (1/7, 1/7, 1/3)", "equivalent_wavevectors": 12, "frequency_cm-1": 69, "speed_km_per_s": 5.2, "lifetime_ps": 31, "percent_of_heat": 1.8}], "heat_capacity_weighted_anharmonic_linewidth_percent_of_frequency": 0.64, "cubic_forces_at_classical_thermal_displacements_percent_of_harmonic": 15, "four_phonon_percent_of_heat_carrying_phonons_scattering": 5, "tunnelling_percent_of_conductivity": 1}, "ground_state": {"method": "r²SCAN", "program": "dft", "energy_above_hull_meV_per_atom": 51, "magnetic_order": "ferromagnetic"}, "notes_on_the_results": {"notes": ["The isotopes' scattering is by Tamura's formula, with each atom's density of modes from our own sum over 15,151 wavevectors, in place of phono3py's widths.", "The four-phonon rates are our own sum of the golden rule. Beside the quartic constants, their amplitude has the cubic ones in second order, which cancel much of the quartic term where stiff bonds swing.", "Resonances, which the three-phonon rates already count, are subtracted from the four-phonon ones, and a rate that then falls below zero is set to zero.", "The conductivity along c may not be converged, since the mesh of phonons has no more wavevectors along c than the coarser one that checks it.", "The conductivity would be 5% higher without four-phonon scattering, and unchanged in the relaxation-time approximation.", "Our own correction for the longest sound waves, which phono3py's mesh samples poorly, gives 9% of the conductivity.", "By the fitted force constants, the lowest optical mode at Γ is 80 cm⁻¹, moving the atoms mostly perpendicular to c, with 56% of its kinetic energy on Cr and 44% on N; and the lowest mode of the waves that double the cell, at q = (0, 0, 3/2), is 55 cm⁻¹, moving the atoms mostly perpendicular to c, with 50% of its kinetic energy on Cr and 40% on N.", "A separate calculation of its harmonic spectrum, by frozen waves, found no imaginary mode at its own wavevectors.", "The remaining notes are on the crystal's structure and ground state.", "Without a U, the gap in r²SCAN of a compound with moments on an open d shell can be several times too narrow."]}, "run_times": {"this_property": ["Drawing of randomly displaced supercells: 2 s on 4 vCPUs (Intel Xeon).", "r²SCAN single point, 68 runs (spin-polarised): from 14 s (66 atoms, 2×2×2 k-mesh) to 92 s (110 atoms, 18 k-points) on 16 vCPUs (AMD EPYC), summing to 37 min.", "PBEsol+U single point, 2 runs (22 atoms, spin-polarised): 11 s (49 k-points) and 19 s (196 k-points) on 4 vCPUs (AMD EPYC).", "PBEsol+U relaxation (22 atoms, 49 k-points, spin-polarised, 6 steps): 8 s on 16 vCPUs (AMD EPYC).", "PBEsol+U single point with band energies, 4 runs (22 atoms, 196 k-points, spin-polarised): from 11 s (bands at 38 k-points) to 14 s (bands at 15 k-points) on 16 vCPUs (AMD EPYC), summing to 50 s.", "PBEsol+U DFPT permittivity and Born charges with their ground state (22 atoms, 64 k-points, 256-point k-mesh for the field's response in a reduced basis, spin-polarised): 3.9 min on 16 vCPUs (AMD EPYC).", "phono3py and our own script, phonon Boltzmann transport with three-phonon scattering and randomly sampled four-phonon processes, after a fit of force constants to given forces (22 atoms, 441 three-phonon q-points): 22 min on 16 vCPUs (AMD EPYC).", "Together these used 17 vCPU-hours."]}}